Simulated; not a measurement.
{"formula": "Ca2AlSi2", "space_group": "P4/mbm", "property": "orbital make-up of the electronic states", "method": {"name": "r²SCAN, with Löwdin's projections of the states", "program": "our DFT code", "known_error": "In our tests on 61 crystals, our DFT code and VASP agreed within 0.05 eV on a centre and 1 point on a share nine times in ten, but another choice of orbitals often changes a share by 10 to 60% of itself, and typically moves a centre by 0.1 eV, or by 0.3 for an early metal's d and 0.7 for a metal's p."}, "notes": ["Our DFT code projects the states on free atoms' orbitals, made orthogonal by Löwdin's method, and our own script averages over energy, so counts and shares are approximate.", "A shell's centre is the mean energy of the middle 80% of its filled states, over all its element's atoms, and its marks are the means around their 10% and 90% points. Its count includes its share of the bonds, so a formally empty shell has one too.", "Energies are from the Fermi level, and states are counted down to −17 eV. A shell may have gaps between its marks, so its centre is a mean and needn't be a level. Weight in a distant band can pull a mark far out, and the centre too.", "Densities of states are of both spins, and are converged to about 5%, except beside narrow peaks and in dips. Those at the Fermi level are averaged over about 0.1 eV, so beside a steep edge they take in its tail.", "The rest of the states lies in shells that aren't named, such as most elements' outer s, or in no orbital, as between the atoms. Most metals' empty p shells aren't projected on, so their neighbours' counts and shares take in part of that weight.", "The empty d shell of Ca is projected on for the shares, and not for the counts.", "The d shell of Ca is wide enough to take in part of the neighbours' states, so its weight at the Fermi level can be too high."], "structure": {"cell": {"a": 6.863, "c": 4.566}, "sites": [["Ca", "4g", 0.1757, 0.6757, 0], ["Al", "2b", 0, 0, 0.5], ["Si", "4h", 0.3772, 0.8772, 0.5]], "relaxed_in": "r²SCAN", "starting_structure": "a calculated one from the Alexandria database"}, "values": {"filled_shells": {"Al 3p": {"electrons_per_atom": 2.5, "centre_eV": -2.77, "lower_mark_eV": -7.8, "upper_mark_eV": -0.5}, "Si 3p": {"electrons_per_atom": 3.5, "centre_eV": -2.55, "lower_mark_eV": -5.9, "upper_mark_eV": -0.7}}, "states_at_the_fermi_level_per_eV_per_atom": 0.42, "mean_states_per_eV_per_atom_in_ranges_from_the_fermi_level": {"−1.5 to 0 eV": 0.49, "−0.3 to 0 eV": 0.45, "0 to 0.3 eV": 0.33, "0 to 1.5 eV": 0.31}, "shares_at_the_fermi_level_percent": {"Ca 3d": 42, "Si 3p": 32, "Al 3p": 13, "the rest": 13}, "states_at_the_fermi_level_per_eV_per_atom_of_its_element": {"Ca 3d": 0.44, "Al 3p": 0.27, "Si 3p": 0.33}}, "ground_state": {"method": "r²SCAN", "program": "our DFT code", "energy_above_hull_meV_per_atom": 55, "magnetic_order": "none"}, "notes_on_the_results": {"notes": ["Within 1.5 eV of the Fermi level the density of states, per eV and atom and averaged over about 0.1 eV, is highest (0.69) at −1.40 eV. Within 1.5 eV of the Fermi level it is lowest (0.16) at +0.70 eV."]}, "run_times": {"this_property": ["Our DFT code, r²SCAN single point with density of states, 2 runs (10 atoms, 200 k-points, 1,500-point k-mesh for the density of states): 12 s each on 16 vCPUs (AMD EPYC).", "Of these, the runs added for the analysis of the shells (methods run: r²SCAN) used 3.2 vCPU-minutes.", "Of these, the runs added for the analysis of the Fermi level (methods run: r²SCAN) used 3.2 vCPU-minutes.", "A calculation may also rest on runs that weren't added for it."]}}